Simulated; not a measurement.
{"material": "amorphous SiO₂/largely crystalline HfO₂ with an oxide layer of 75% Ca and 25% P", "family": "dipole layers between amorphous silica and largely crystalline hafnia", "design": {"dopant": "P", "codopant": "Ca", "share": 75}, "added_cations_1e14_per_cm2": {"Ca": 5.44, "P": 1.81}, "method": "Learned potentials made this structure. NEP89 quenched the two films, and PET-MAD relaxed them, and then, with every mass set to 25 u, melted the middle of the stack at 5000 K, held it at 3200 K for 4.5 ps, cooled it to 1400 K in 9 ps and then to 100 K, and relaxed it. r²SCAN at 500 eV (PAW, Γ point, dipole correction) then relaxed it for up to 12 steps, towards 0.12 eV/Å. Atoms tagged 0 stayed where the potentials put them, and those tagged 2 moved as one body. The undoped stacks' and crystalline oxides' values were calculated beforehand in the DFT code, with the same PAW files. A threshold shift is the vacuum step of a blank, which is the same stack with a layer of HfO₂, less this stack's. In trials with P alone, no chain of bonds joined the silica to the hafnia in 3 of 16 cells. The shift of such a cell is that of two separate faces with the oxide between them, and not of a bonded gate stack.", "check_against_measurements": "This method missed its check: for six elements, differences between mean shifts were 0.32 V off, where 0.25 was allowed and predicting no change gives 0.44. That supports a large change's direction, and not its size. The other quantities are unchecked. No measured shift was compared for Ca. No measured shift was compared for P.", "limits": "There is no silicon channel, gate metal or fixed charge, and the layer was put at the interface by hand. The potentials have no explicit long-range electrostatics. PET-MAD's energies favour large dipoles more than r²SCAN's do, so it probably exaggerates differences between layers. The slab's free faces can set its gap. The melt's height is fixed by an assumed volume for each oxide, which the added thickness mostly repeats.", "note": "This is one small glass. Its step scatters from glass to glass by 0.6 to 1.2 V, depending on the layer, so only the mean of many is a prediction. A state's shares are as the DFT code divides it among the atoms, and another division would give other shares.", "zero_of_the_shifts": "The blank only adds HfO₂ to HfO₂, which should shift nothing, yet its vacuum step lies 0.26 ± 0.05 V from that of the stack with no layer, for an unknown cause. So the zero of these shifts is unsure by about that much, and those from the blank were mostly more negative than the measured ones.", "threshold_shift_of_all_cells_V": {"mean": -0.69, "standard_error": 0.088, "cells": 128, "mean_from_the_stack_with_no_layer": -0.425}, "r2SCAN": {"vacuum_step_hafnia_less_silica_eV": -0.654, "slab_gap_eV": 3.861, "highest_filled_state_shares": {"Si": 0.0, "O": 0.93, "Hf": 0.04, "P": 0.0, "Ca": 0.02}, "lowest_empty_state_shares": {"Si": 0.0, "O": 0.4, "Hf": 0.6, "P": 0.0, "Ca": 0.0}, "threshold_shift_V": -1.367, "largest_force_left_eV_per_angstrom": 0.075, "dopants": {"Ca": {"effective_coordination_number": 4.36, "oxygen_bond_angstrom": 2.3, "share_of_its_oxygens_on_Si": 0.32, "share_of_its_oxygens_on_Hf": 0.59}, "P": {"effective_coordination_number": 3.89, "oxygen_bond_angstrom": 1.538, "share_of_its_oxygens_on_Si": 0.38, "share_of_its_oxygens_on_Hf": 0.25}}, "Si_O_Si_bridges": 44, "oxygens_on_one_Si": 8, "O_O_bonds": 0}, "structure_from_the_learned_potentials": {"cell_angstrom": [10.5, 10.5, 29.0], "elements": "Si O O Si O O Si O O O O O O O O O O O Si Si O Si O O O O Si Si O O Si O O Si Si O Si O Si Si O O O O Si Si O O O O O O O Si Si O O O Si Si Si O O Si O O O Si O O O Si O Hf Hf O Hf O O O Hf O O Hf O O O O O O Hf Hf Hf O O O O Hf O Hf Hf O O Hf Hf O O Hf O Hf Hf O Hf O Hf O Hf O O O O O Hf O O Hf O O O Hf O O O O O O O O O O O Hf O Hf O O O P Ca Ca O Ca O Ca Ca Ca P O O O O O O", "tags": "1101100101110010011011110110010001000101000001111001001000110110100010101112221221122122211212112222111212211222211211112211221211212112212211121111111111111111111", "positions_angstrom": [[2.365, 0.271, 10.953], [7.024, 6.26, 12.434], [6.627, 9.704, 5.585], [9.136, 2.156, 11.924], [9.495, 6.06, 11.635], [6.718, 4.893, 7.779], [4.509, 2.993, 8.492], [5.877, 2.953, 9.37], [7.6, 8.615, 7.877], [3.809, 3.46, 14.753], [7.37, 5.445, 14.972], [6.575, 9.751, 10.276], [5.556, 5.339, 5.442], [1.045, 4.351, 6.103], [3.658, 10.061, 10.152], [8.348, 3.036, 8.442], [1.243, 9.675, 5.716], [7.602, 4.724, 10.324], [2.449, 5.431, 11.274], [0.204, 8.68, 6.493], [6.987, 0.194, 14.914], [6.792, 0.07, 11.703], [2.351, 10.2, 12.453], [3.247, 6.38, 10.169], [4.457, 6.346, 7.562], [7.953, 1.228, 11.436], [6.42, 5.467, 13.693], [7.862, 9.688, 6.662], [9.864, 2.401, 6.406], [1.398, 4.42, 10.61], [4.021, 10.445, 8.602], [7.293, 3.114, 5.994], [2.915, 6.08, 5.469], [1.113, 2.92, 10.083], [3.371, 5.82, 8.624], [4.822, 3.277, 6.913], [7.117, 3.914, 9.023], [0.986, 10.378, 10.178], [1.555, 5.878, 6.358], [7.962, 6.089, 11.117], [3.652, 4.265, 9.042], [3.831, 10.454, 5.481], [1.917, 5.953, 7.94], [3.85, 1.557, 8.691], [6.113, 4.17, 6.44], [4.26, 4.445, 13.606], [7.637, 7.31, 10.12], [1.642, 6.447, 12.243], [5.513, 0.677, 12.38], [1.891, 1.73, 6.334], [5.171, 9.845, 7.62], [2.24, 1.915, 10.717], [8.015, 0.734, 7.151], [0.844, 2.901, 6.839], [0.181, 7.15, 11.944], [9.223, 9.119, 5.984], [2.683, 10.059, 7.766], [0.941, 3.118, 8.452], [0.096, 9.167, 9.661], [7.669, 8.804, 9.508], [2.395, 0.167, 6.28], [8.636, 3.543, 12.738], [7.512, 9.47, 12.751], [8.362, 2.306, 6.972], [0.457, 7.861, 10.517], [4.749, 7.971, 5.563], [0.517, 7.113, 6.101], [4.431, 6.442, 5.947], [9.05, 9.543, 9.897], [0.293, 8.938, 8.1], [10.203, 2.454, 10.793], [5.069, 9.499, 6.021], [7.422, 1.106, 19.366], [5.59, 2.18, 19.23], [9.006, 2.31, 19.222], [3.74, 9.264, 21.739], [4.858, 7.515, 22.027], [6.222, 0.512, 23.5], [4.716, 7.366, 19.911], [3.739, 5.769, 21.739], [4.855, 0.514, 22.025], [6.027, 2.844, 17.313], [9.687, 1.663, 13.502], [7.521, 9.258, 23.128], [3.74, 2.266, 21.737], [10.165, 7.508, 19.992], [8.99, 5.761, 21.739], [6.267, 2.258, 21.541], [8.665, 0.508, 23.55], [1.406, 2.94, 17.576], [9.212, 5.863, 19.251], [2.272, 9.262, 23.132], [2.329, 5.833, 19.57], [3.416, 4.016, 23.551], [3.144, 5.831, 17.76], [5.083, 4.071, 19.91], [8.665, 4.006, 23.549], [4.855, 4.017, 22.025], [8.67, 7.51, 23.556], [7.518, 2.257, 23.126], [3.902, 9.18, 19.025], [5.974, 9.163, 18.232], [1.022, 5.896, 15.817], [2.27, 2.264, 23.127], [2.132, 7.47, 16.65], [0.974, 4.015, 23.501], [8.992, 9.258, 21.738], [0.53, 9.238, 19.072], [5.981, 5.671, 17.34], [10.109, 7.51, 22.031], [10.105, 4.009, 22.026], [1.021, 9.253, 21.548], [7.52, 5.759, 23.128], [9.042, 9.467, 18.681], [7.348, 9.383, 19.528], [3.422, 7.517, 23.558], [1.962, 2.103, 19.322], [7.556, 7.147, 19.477], [3.767, 2.087, 18.467], [2.202, 7.919, 19.259], [6.268, 9.256, 21.544], [6.228, 7.51, 23.501], [7.407, 4.233, 16.854], [0.64, 5.623, 18.504], [6.224, 4.013, 23.499], [2.27, 5.765, 23.131], [2.379, 8.25, 14.833], [1.017, 2.258, 21.543], [9.884, 3.978, 19.981], [0.263, 4.403, 16.878], [6.268, 5.76, 21.543], [3.77, 8.579, 17.154], [1.018, 5.758, 21.545], [2.408, 3.925, 19.967], [2.256, 10.486, 19.138], [3.416, 0.516, 23.55], [8.989, 2.257, 21.735], [9.123, 3.01, 17.379], [0.978, 7.509, 23.506], [0.974, 0.514, 23.501], [4.928, 0.354, 19.969], [5.999, 5.827, 19.34], [9.003, 5.631, 17.172], [10.106, 0.509, 22.026], [10.292, 8.004, 13.222], [5.835, 3.98, 13.222], [7.571, 4.395, 19.033], [7.041, 9.336, 14.271], [0.868, 9.674, 14.154], [9.428, 6.728, 15.026], [4.838, 5.979, 14.032], [5.704, 1.852, 14.29], [5.642, 8.672, 14.271], [3.787, 3.806, 17.022], [3.747, 8.396, 13.158], [5.814, 7.822, 16.447], [9.048, 2.996, 14.183], [3.423, 4.596, 12.247], [0.683, 8.725, 17.13], [10.418, 0.963, 19.682], [7.962, 8.393, 15.042], [10.086, 3.86, 14.848], [7.821, 2.798, 15.033]]}, "structure_after_r2SCAN": {"cell_angstrom": [10.5, 10.5, 29.0], "elements": "Si O O Si O O Si O O O O O O O O O O O Si Si O Si O O O O Si Si O O Si O O Si Si O Si O Si Si O O O O Si Si O O O O O O O Si Si O O O Si Si Si O O Si O O O Si O O O Si O Hf Hf O Hf O O O Hf O O Hf O O O O O O Hf Hf Hf O O O O Hf O Hf Hf O O Hf Hf O O Hf O Hf Hf O Hf O Hf O Hf O O O O O Hf O O Hf O O O Hf O O O O O O O O O O O Hf O Hf O O O P Ca Ca O Ca O Ca Ca Ca P O O O O O O", "tags": "1101100101110010011011110110010001000101000001111001001000110110100010101112221221122122211212112222111212211222211211112211221211212112212211121111111111111111111", "positions_angstrom": [[2.341, 0.362, 10.919], [6.921, 6.295, 12.278], [6.627, 9.704, 5.585], [9.102, 2.152, 11.746], [9.473, 6.175, 11.667], [6.718, 4.893, 7.779], [4.509, 2.993, 8.492], [5.872, 2.966, 9.376], [7.6, 8.615, 7.877], [3.806, 3.416, 14.591], [7.549, 5.395, 14.712], [6.521, 9.798, 10.163], [5.556, 5.339, 5.442], [1.045, 4.351, 6.103], [3.628, 10.07, 10.152], [8.348, 3.036, 8.442], [1.243, 9.675, 5.716], [7.665, 4.762, 10.268], [2.411, 5.498, 11.255], [0.204, 8.68, 6.493], [7.011, 0.201, 14.773], [6.744, 0.167, 11.562], [2.295, 10.317, 12.414], [3.236, 6.425, 10.142], [4.457, 6.346, 7.562], [7.888, 1.306, 11.204], [6.473, 5.431, 13.549], [7.862, 9.688, 6.662], [9.864, 2.401, 6.406], [1.368, 4.477, 10.594], [4.021, 10.445, 8.602], [7.293, 3.114, 5.994], [2.915, 6.08, 5.469], [1.123, 2.97, 10.066], [3.371, 5.82, 8.624], [4.822, 3.277, 6.913], [7.117, 3.914, 9.023], [0.988, 10.484, 10.09], [1.555, 5.878, 6.358], [7.975, 6.14, 11.063], [3.652, 4.265, 9.042], [3.831, 10.454, 5.481], [1.917, 5.953, 7.94], [3.85, 1.557, 8.691], [6.113, 4.17, 6.44], [4.299, 4.45, 13.512], [7.671, 7.362, 10.073], [1.612, 6.524, 12.203], [5.483, 0.79, 12.25], [1.891, 1.73, 6.334], [5.171, 9.845, 7.62], [2.272, 2.001, 10.702], [8.015, 0.734, 7.151], [0.844, 2.901, 6.839], [0.167, 7.267, 11.949], [9.223, 9.119, 5.984], [2.683, 10.059, 7.766], [0.941, 3.118, 8.452], [0.086, 9.253, 9.644], [7.668, 8.854, 9.488], [2.395, 0.167, 6.28], [8.663, 3.553, 12.556], [7.496, 9.561, 12.574], [8.362, 2.306, 6.972], [0.45, 7.968, 10.519], [4.749, 7.971, 5.563], [0.517, 7.113, 6.101], [4.431, 6.442, 5.947], [9.036, 9.629, 9.857], [0.293, 8.938, 8.1], [10.206, 2.448, 10.664], [5.069, 9.499, 6.021], [7.483, 1.103, 18.971], [5.668, 2.189, 18.858], [9.059, 2.324, 18.888], [3.818, 9.297, 21.324], [4.936, 7.549, 21.613], [6.301, 0.546, 23.085], [4.699, 7.344, 19.499], [3.817, 5.802, 21.324], [4.934, 0.548, 21.61], [6.097, 2.83, 16.948], [9.64, 1.605, 13.281], [7.599, 9.291, 22.714], [3.818, 2.3, 21.322], [10.226, 7.582, 19.578], [9.069, 5.795, 21.325], [6.345, 2.292, 21.127], [8.744, 0.542, 23.136], [1.509, 2.948, 17.208], [9.321, 5.886, 18.915], [2.351, 9.296, 22.718], [2.465, 5.894, 19.216], [3.494, 4.049, 23.137], [3.261, 5.915, 17.385], [5.155, 4.102, 19.491], [8.743, 4.04, 23.134], [4.933, 4.05, 21.61], [8.748, 7.543, 23.142], [7.596, 2.291, 22.711], [3.946, 9.22, 18.629], [6.013, 9.096, 17.832], [1.048, 5.927, 15.488], [2.348, 2.298, 22.713], [2.178, 7.479, 16.333], [1.052, 4.048, 23.086], [9.07, 9.291, 21.324], [0.55, 9.295, 18.621], [6.047, 5.631, 16.979], [10.188, 7.543, 21.616], [10.184, 4.043, 21.611], [1.099, 9.286, 21.133], [7.599, 5.792, 22.714], [9.078, 9.486, 18.176], [7.41, 9.385, 19.081], [3.5, 7.55, 23.144], [2.038, 2.133, 18.953], [7.637, 7.172, 19.107], [3.843, 2.08, 18.12], [2.205, 7.966, 18.739], [6.347, 9.289, 21.129], [6.306, 7.543, 23.087], [7.508, 4.215, 16.543], [0.752, 5.671, 18.162], [6.302, 4.046, 23.085], [2.348, 5.798, 22.716], [2.477, 8.212, 14.531], [1.095, 2.292, 21.129], [10.009, 3.989, 19.579], [0.357, 4.417, 16.555], [6.346, 5.793, 21.128], [3.769, 8.71, 16.763], [1.096, 5.792, 21.131], [2.527, 3.98, 19.54], [2.295, 10.524, 18.728], [3.494, 0.549, 23.135], [9.068, 2.29, 21.321], [9.226, 3.017, 17.066], [1.057, 7.542, 23.092], [1.053, 0.548, 23.086], [5.003, 0.356, 19.563], [6.093, 5.861, 18.955], [9.089, 5.626, 16.876], [10.184, 0.542, 21.611], [10.308, 8.17, 13.196], [5.851, 3.962, 13.081], [7.657, 4.4, 18.712], [6.95, 9.382, 14.06], [0.959, 9.766, 14.261], [9.443, 6.931, 14.961], [4.933, 5.93, 14.044], [5.679, 1.842, 14.259], [5.51, 8.839, 13.964], [3.903, 3.876, 16.804], [3.69, 8.525, 12.779], [5.661, 7.737, 16.029], [9.09, 2.96, 13.972], [3.443, 4.698, 12.184], [0.698, 8.815, 16.622], [10.455, 0.949, 19.315], [7.735, 8.31, 14.804], [10.199, 3.744, 14.602], [7.867, 2.778, 14.824]]}, "run_times": ["melt and quench of 2 cells with the learned potential PET-MAD, 64 runs (163 atoms): 2,156 to 5,299 s each on 4 vCPUs (AMD EPYC, Intel Xeon).", "r²SCAN relaxation, 128 runs (163 atoms): 114 to 1,486 s each on 16 vCPUs (AMD EPYC, Intel Xeon).", "HSE06 single point, 4 runs (163 atoms): 415 to 686 s each on 16 vCPUs (AMD EPYC, Intel Xeon)."]}